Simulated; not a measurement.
{"formula": "MgGa2Te2Se2", "space_group": "C2", "property": "refractive index and optical absorption", "method": {"name": "r²SCAN+rVV10 by independent particles, moved to HSE06's gap, without excitons, local fields, phonons or spin–orbit coupling", "program": "dft", "known_error": "In our tests on 54 crystals with direct gaps over 1.2 eV, it missed the refractive index measured below the gap by 3% on average, while Abbe numbers were about a quarter too high, and absorption near the edge was often only half the measured."}, "notes": ["If p, d or f levels of Te form a band edge, spin–orbit coupling mixes them, which can shrink the spread between polarisations.", "The onsets share the error of HSE06's gap. In our tests on 150 semiconductors to which it gave 1 to 4 eV, HSE06 missed the measured gap by 0.3 eV on average, and was up to about 1 eV too narrow in ionic ones.", "The remaining notes are on the crystal's structure and ground state.", "The gap in r²SCAN+rVV10 is typically 20 to 30% too narrow, by our tests.", "With spin–orbit coupling a gap in r²SCAN+rVV10 is usually too narrow, so it needn't be nearer the real one than the gap without."], "caution": "Some of these results are doubtful; see the notes after them.", "structure": {"cell": {"a": 8.324, "b": 11.135, "c": 5.902, "beta": 133.15}, "sites": [["Mg", "2a", 0, 0, 0], ["Ga", "2a", 0, 0.5105, 0], ["Ga", "2b", 0, 0.2707, 0.5], ["Te", "4c", 0.2234, 0.6514, 0.4845], ["Se", "4c", 0.2292, 0.379, 0.991]], "relaxed_in": "r²SCAN+rVV10", "starting_structure": "a calculated one, made by putting other elements into a structure from the Materials Project or the Crystallography Open Database and relaxing it with the learned potential PET-OMat"}, "values": {"refractive_index_at_long_wavelengths": 2.64, "electronic_permittivity": 6.97, "refractive_index_at_589_nm": 2.92, "refractive_index_at_589_nm_by_polarisation": {"at 57° from c": 2.88, "along b": 2.89, "at 13° from a": 2.98}, "birefringence_at_long_wavelengths": 0.049, "birefringence_at_589_nm": 0.097, "abbe_number": null, "onset_of_direct_absorption_at_1_per_μm_eV": 2.61, "onset_above_band_gap_eV": 0.23, "onset_of_direct_absorption_at_10_per_μm_eV": 2.96, "direct_absorption_at_589_nm_per_μm": 0, "efficiency_of_an_ideal_solar_cell_0.5_μm_thick_by_direct_absorption_percent": 11.1}, "ground_state": {"method": "r²SCAN+rVV10", "program": "dft", "energy_above_hull_meV_per_atom": 36, "magnetic_order": "none"}, "notes_on_the_results": {"notes": ["Every transition is moved up by 0.37 eV, which makes the least direct gap 2.39 eV, as in HSE06. That is also its band gap.", "The transition across r²SCAN+rVV10's least direct gap, at Γ, is allowed: its Kane energy 2|p|²/m is 2.16 eV, as a mean over polarisations.", "Some polarisation reaches 1 per μm at 2.43 eV, and at 2.64 eV all of them do, a spread of 0.21 eV. The first polarisation lies at 12° from a and the last at 56° from c, 89° apart.", "Up to 9 eV, the mean ε₂, smoothed by 0.1 eV, has peaks of 7.0 at 3.5 eV and 11 at 5.6 eV.", "The mean index rises by 0.3209 from 656 to 486 nm, for an Abbe number of 6.0, which doesn't count, since the crystal absorbs at or near those wavelengths.", "Sunlight (AM1.5G) offers 7.7 mA/cm² above the band gap of 2.39 eV, of which a film 500 nm thick on a mirror, with no reflection at its front, absorbs 5.8. With only the radiative loss of a perfect absorber with that gap, a film's efficiency would be 11.1%.", "Spin–orbit coupling, which is left out, narrows the least direct gap by 0.18 eV, and may move the onsets by as much."]}, "run_times": {"this_property": ["HSE06 single point with band energies (7 atoms, 48 k-points, bands at 2 k-points): 36 s on 16 vCPUs (AMD EPYC).", "r²SCAN+rVV10 single point with independent-particle optics, 2 runs (7 atoms, 90 k-points): 40 s (1 k-point for the optics, 14 empty bands) and 5.6 min (36 empty bands, k·p interpolation between the k-points) on 4 vCPUs (AMD EPYC).", "Together these used 35 vCPU-minutes."]}}